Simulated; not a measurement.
{"formula": "Ba2PdAuAl6", "space_group": "R-3m", "property": "relaxed structure and formation energy", "method": {"name": "r²SCAN", "program": "dft", "known_error": "On alloys and other crystals with few anions or none in our tests, it missed measured formation enthalpies by 0.05 eV per atom and volumes by 1.5% on average. Its competing phases and elements may have used any of our builds. Put on one zero, their energies agreed within 0.13 meV per atom in nine of ten, but about one magnetic run in fifty ended in another state."}, "notes": ["A learned potential took the relaxation's first steps, and DFT finished it. No distortion of lower symmetry was looked for, except any that an order of spins or orbitals brings, so the crystal may be unstable against one.", "The values with spin–orbit coupling rest on a further run, with no atom moved. All the others leave it out.", "The hull is built from a list of measured and predicted phases of these elements, in the same method. Most of those were relaxed by a learned potential and then loosely by DFT, which in a few left the potential's cell as it was.", "In our tests the cohesive energies of 22 transition metals missed by 0.4 eV per atom on average, and a compound carries its elements' errors in proportion.", "The states at the Fermi level are averaged over about 0.1 eV.", "The formation energy is relative to bcc Ba, fcc Pd (ferromagnetic in r²SCAN, unlike the real metal; the moments lower that metal by about 10 meV per Pd atom), fcc Au and fcc Al.", "Our list of phases has no other structure of this formula, so none was compared."], "values": {"formation_energy_eV_per_atom": -0.505, "energy_above_hull_meV_per_atom": 40, "cohesive_energy_eV_per_atom": 3.82, "band_gap_eV": 0.0, "states_at_fermi_level_per_eV_per_atom": 0.24, "unenhanced_sommerfeld_coefficient_mJ_per_K2_per_mol_of_atoms": 0.56, "density_g_per_cm3": 5.29, "volume_Å3_per_atom": 23.21, "magnetic_order": "none", "formation_energy_with_spin_orbit_eV_per_atom": -0.512, "band_gap_with_spin_orbit_eV": 0.0, "states_at_fermi_level_with_spin_orbit_per_eV_per_atom": 0.24, "dimensions_of_bonding": 3, "is_polar": false, "nearest_neighbours_Å": {"Pd–Al": 2.47, "Au–Al": 2.67, "Ba–Al": 3.55}, "neighbours": {"Ba": "12 Al (3 at 3.55, 3 at 3.68 and 6 at 3.70 Å), 1 Pd at 3.67 Å, 3 Au at 3.89 Å and 3 Ba at 4.05 Å", "Pd": "6 Al at 2.47 Å and 2 Ba at 3.67 Å", "Au": "6 Al at 2.67 Å and 6 Ba at 3.89 Å [icosahedron]", "Al": "1 Pd at 2.47 Å, 4 Al (2 at 2.62 and 2 at 2.86 Å), 1 Au at 2.67 Å and 4 Ba (1 at 3.55, 1 at 3.68 and 2 at 3.70 Å)"}, "lowest_mixture_of_other_formulas": [{"formula": "BaPd2Al5", "space_group": "Immm", "share_of_atoms": 0.4, "formation_energy_eV_per_atom": -0.636, "structure_is_from": "OQMD"}, {"formula": "Ba2AuAl7", "space_group": "P4mm", "share_of_atoms": 0.25, "formation_energy_eV_per_atom": -0.391, "structure_is_by_analogy": true}, {"formula": "BaAuAl", "space_group": "P2_13", "share_of_atoms": 0.225, "formation_energy_eV_per_atom": -0.702, "structure_is_from": "OQMD"}, {"formula": "BaAl4", "space_group": "I4/mmm", "share_of_atoms": 0.125, "formation_energy_eV_per_atom": -0.28, "structure_is_from": "the Materials Project"}], "energy_above_that_mixture_meV_per_atom": 40}, "structure": {"cell": {"a": 6.654, "c": 18.16}, "sites": [["Ba", "6c", 0, 0, 0.202], ["Pd", "3a", 0, 0, 0], ["Au", "3b", 0, 0, 0.5], ["Al", "18h", 0.1312, 0.8688, 0.6212]], "relaxed_in": "r²SCAN", "before_relaxation": {"source": "a calculated one from the Alexandria database", "space_group": "R-3m", "cell": {"a": 6.69, "c": 18.326}, "sites": [["Ba", "6c", 0, 0, 0.2028], ["Pd", "3a", 0, 0, 0], ["Au", "3b", 0, 0, 0.5], ["Al", "18h", 0.1318, 0.8682, 0.6205]]}}, "notes_on_the_results": {"notes": ["No moments survive from a start with parallel spins."]}, "run_times": {"relaxation_and_ground_state": ["The learned potential PET-MAD, first guess at the structure, which DFT may not use (10 atoms): 16 s on 4 vCPUs (AMD EPYC).", "r²SCAN single point, 4 runs (10 atoms): from 7 s (162 k-points, light settings) to 15 s (162 k-points, spin-polarised, light settings) on 4 vCPUs (AMD EPYC), summing to 46 s.", "r²SCAN relaxation (10 atoms, 196 k-points, 6 steps): 10 s on 16 vCPUs (AMD EPYC).", "r²SCAN single point with band energies (10 atoms, 6×6×6 k-mesh, bands at 111 k-points): 8 s on 16 vCPUs (AMD EPYC).", "r²SCAN single point with density of states (10 atoms, 108 k-points, 864-point k-mesh for the density of states): 10 s on 16 vCPUs (AMD EPYC).", "r²SCAN+SOC single point with density of states (10 atoms, 108 k-points, 864-point k-mesh for the density of states): 18 s on 16 vCPUs (AMD EPYC).", "Together these used 16 vCPU-minutes."]}}